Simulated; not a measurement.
{"material": "amorphous Si₃₅Ge₂₉Se₃₆", "nominal_atomic_percent": {"Ge": 29.0, "Se": 36.0, "Si": 35.0}, "how_its_cells_were_made": "A learned potential (a NEP) cooled 6 melts of about 100 atoms (starting temperature 1200 K) at 0.7 K/ps, under 0.3 GPa, and another, PET-MAD, annealed them. VASP, in r²SCAN+rVV10 without spin, then relaxed each glass's atoms and volume at 0 K. The melts were cooled under a load, which was chosen to bring six trial glasses near their measured densities. So fast a quench leaves more disorder than a real glass has, and the composition may really crystallise or unmix.", "cell": "Number 1 of 6. One cell's values scatter about the glass's.", "atoms_in_the_cell": {"Ge": 29, "Se": 36, "Si": 35}, "structure": {"method": "A learned potential's quench, last relaxed in r²SCAN+rVV10 by our DFT code.", "cubic_cell_side_angstrom": 13.491, "positions_angstrom": {"Ge": [[7.42, 1.19, 0.36], [4.76, 8.57, 4.05], [3.94, 4.99, 3.3], [2.21, 11.52, 0.13], [12.51, 9.06, 2.57], [10.09, 5.04, 10.25], [5.58, 6.63, 2.83], [9.7, 0.39, 9.0], [7.94, 1.6, 10.24], [2.49, 8.25, 4.83], [4.33, 3.34, 13.18], [7.59, 5.99, 3.99], [6.36, 9.41, 5.62], [7.44, 5.19, 0.11], [2.96, 9.35, 1.0], [6.27, 3.25, 1.19], [0.37, 2.11, 0.85], [2.9, 1.91, 1.06], [10.31, 8.26, 3.49], [1.41, 8.17, 2.63], [3.98, 2.55, 3.25], [12.16, 7.98, 0.38], [6.22, 7.28, 0.6], [7.04, 10.75, 12.8], [7.62, 7.22, 9.91], [5.82, 13.03, 12.89], [2.06, 5.8, 1.94], [3.07, 5.52, 13.12], [13.16, 5.71, 13.24]], "Se": [[11.19, 4.74, 4.47], [12.63, 13.28, 12.35], [7.53, 5.07, 11.12], [9.14, 1.65, 12.24], [9.36, 11.25, 12.56], [8.53, 10.63, 8.44], [13.34, 12.29, 8.88], [4.48, 7.32, 7.9], [11.05, 4.46, 13.01], [13.07, 9.47, 12.21], [9.96, 7.52, 9.85], [0.63, 0.74, 2.88], [12.53, 5.19, 7.82], [13.24, 8.78, 7.33], [5.54, 1.96, 6.99], [10.0, 7.92, 6.13], [9.08, 4.55, 7.7], [11.5, 2.01, 9.45], [11.14, 11.06, 6.35], [0.06, 4.55, 1.99], [10.48, 1.37, 2.68], [1.2, 7.03, 10.11], [5.29, 12.74, 8.95], [0.53, 3.47, 11.22], [4.23, 8.73, 11.08], [2.42, 11.56, 11.23], [2.28, 2.88, 5.09], [3.94, 4.36, 9.68], [0.8, 11.47, 4.8], [12.44, 1.26, 6.06], [1.69, 1.9, 8.14], [3.91, 12.88, 4.88], [8.86, 0.58, 6.67], [2.96, 10.76, 7.75], [7.29, 3.77, 4.77], [9.74, 7.96, 0.08]], "Si": [[5.73, 0.66, 10.73], [3.59, 4.68, 5.62], [7.09, 5.93, 7.71], [7.68, 11.16, 4.66], [1.49, 9.85, 6.25], [13.3, 11.39, 13.45], [8.68, 0.05, 2.06], [0.82, 13.11, 10.8], [12.35, 12.64, 5.27], [4.81, 10.12, 2.32], [4.09, 7.68, 13.12], [9.67, 5.78, 0.73], [9.8, 5.97, 3.07], [2.13, 5.1, 10.95], [12.09, 13.26, 3.06], [5.4, 1.17, 4.75], [6.32, 10.68, 9.06], [8.64, 9.95, 2.83], [6.93, 13.16, 3.63], [4.91, 9.59, 7.5], [6.84, 9.46, 1.33], [6.43, 9.27, 10.93], [2.68, 6.59, 6.54], [7.68, 7.4, 5.95], [3.83, 13.19, 0.83], [9.65, 11.49, 1.34], [4.05, 2.38, 10.97], [0.73, 6.79, 7.88], [13.1, 0.97, 8.19], [8.98, 11.85, 6.48], [1.83, 1.73, 10.41], [10.71, 5.67, 6.48], [11.94, 11.3, 1.83], [4.84, 12.39, 2.81], [5.78, 4.19, 6.45]]}}, "density": {"method": "The volume that VASP's r²SCAN+rVV10 gave after the learned potential's quench.", "known_error": "It was about 4% under the measured density in 32 chalcogenide glasses and films.", "g_per_cm3": 4.01}, "thermal_conductivity": {"method": "Calculated by the harmonic theory of Allen and Feldman, in r²SCAN+rVV10 without spin, by our plane-wave PAW DFT code. That relaxed the cell's atoms again at its volume, to 0.003 eV/Å, and found its force constants by perturbation theory, at 300 eV and Γ. They were interpolated to 4×4×4 wavevectors, with the long-ranged forces of the Born charges. A mode's diffusivity sums its couplings to the others by the heat flux, and we gave that sum's delta function a Gaussian's standard deviation of 0.59 meV, which is four spacings of the lower half of the modes. The modes have Bose–Einstein statistics, and the structure is frozen at every temperature. Anharmonicity, the long free paths of sound waves, any electrons' heat and a film's interfaces are left out.", "known_error": "It usually reads low, and it failed its check on changes. For about 35 chalcogenide glasses and films at room temperature, it gave a median of about 0.75 of the measured value, and 0.6 to 1.15 for eight in ten. Most bulk selenides read about 0.7, as did Ge₂Sb₂Te₅, the best-measured film, while one laboratory's films and two Te-rich glasses mostly read high. It followed the changes among bulk Ge–Ga–Se glasses, but among like tellurides it did worse than assuming none. Other temperatures are unchecked, and many such glasses soften or crystallise below 600 K.", "at_300_k_w_per_m_k": 0.252, "along_x_y_and_z_at_300_k_w_per_m_k": [0.255, 0.244, 0.256], "by_temperature_w_per_m_k": {"100 K": 0.208, "150 K": 0.231, "200 K": 0.242, "250 K": 0.248, "300 K": 0.252, "400 K": 0.255, "500 K": 0.257, "600 K": 0.258}}, "dielectric_response": {"method": "Perturbation theory in r²SCAN+rVV10 by our DFT code, on one shifted k-point, with the ions' part from the harmonic modes at Γ. One soft mode can dominate that part in a cell.", "known_error": "These weren't checked against measurements, and defect levels in a quenched cell's gap can inflate them. In 99 chalcogenide cells the electronic constant was a median 6% above that of a method in VASP, and the static one 9%. In this cell, the program warned that the k-points may be too few for this response.", "electronic_dielectric_constant": 11.1, "static_dielectric_constant": 13.7, "mean_born_charges_e": {"Ge": 0.65, "Se": -1.65, "Si": 1.16}}, "run_times": ["r²SCAN+rVV10 relaxation, perturbation theory with a field and Allen–Feldman sums in our DFT code (100 atoms): 757 s on 16 vCPUs (AMD EPYC)."]}